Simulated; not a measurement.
{"formula": "RbCrP2O5S2", "space_group": "C2", "property": "orbital make-up of the electronic states", "method": {"name": "r²SCAN, with Löwdin's projections of the states", "program": "our DFT code", "known_error": "In our tests on 61 crystals, our DFT code and VASP agreed within 0.05 eV on a centre and 1 point on a share nine times in ten, but another choice of orbitals often changes a share by 10 to 60% of itself, and typically moves a centre by 0.1 eV, or by 0.3 for an early metal's d and 0.7 for a metal's p."}, "notes": ["Our DFT code projects the states on free atoms' orbitals, made orthogonal by Löwdin's method, and our own script averages over energy, so counts and shares are approximate.", "A shell's centre is the mean energy of the middle 80% of its filled states, over all its element's atoms, and its marks are the means around their 10% and 90% points. Its count includes its share of the bonds, so a formally empty shell has one too.", "What a shell has below the lowest energy that is counted, as in the 2s bands of N, O and F, is left out, so its count can be short.", "Energies are from the valence-band top, and states are counted down to −12 eV, or −17 for Rb 4p. A shell may have gaps between its marks, so its centre is a mean and needn't be a level. Weight in a distant band can pull a mark far out, and the centre too.", "The shares of the highest filled and the lowest empty state are means over any states that are degenerate with them. Those within 0.3 eV can differ, since a flatter band nearby can outweigh that state.", "The rest of the states lies in shells that aren't named, such as most elements' outer s, or in no orbital, as between the atoms. Most metals' empty p shells aren't projected on, so their neighbours' counts and shares take in part of that weight.", "These states are calculated without spin–orbit coupling, which would split Rb 4p.", "The remaining notes are on the crystal's structure and ground state.", "r²SCAN can choose the wrong magnetic order, or give one to a crystal that really has none."], "caution": "The crystal's structure or ground state is in some doubt; see the notes after the results.", "values": {"filled_shells": {"Rb 4p": {"electrons_per_atom": 6.0, "centre_eV": -9.68, "lower_mark_eV": -9.7, "upper_mark_eV": -9.6}, "Cr 3d": {"electrons_per_atom": 4.2, "centre_eV": -1.74, "lower_mark_eV": -5.5, "upper_mark_eV": -0.2}, "P 3p": {"electrons_per_atom": 1.2, "centre_eV": -6.04, "lower_mark_eV": -9.7, "upper_mark_eV": -2.9}, "O 2p": {"electrons_per_atom": 4.9, "centre_eV": -4.22, "lower_mark_eV": -7.6, "upper_mark_eV": -1.9}, "S 3p": {"electrons_per_atom": 4.6, "centre_eV": -1.95, "lower_mark_eV": -5.0, "upper_mark_eV": -0.6}}, "shares_within_0.3_eV_of_the_valence_band_top_percent": {"Cr 3d": 51, "S 3p": 27, "O 2p": 17, "P 3p": 1, "the rest": 3}, "shares_within_0.3_eV_of_the_conduction_band_bottom_percent": {"Cr 3d": 56, "S 3p": 26, "O 2p": 8, "P 3p": 1, "the rest": 9}, "shares_of_the_highest_filled_state_percent": {"Cr 3d": 52, "O 2p": 24, "S 3p": 20, "P 3p": 1, "the rest": 3}, "shares_of_the_lowest_empty_state_percent": {"Cr 3d": 57, "S 3p": 24, "O 2p": 7, "P 3p": 1, "the rest": 10}, "other_spins_edge_below_the_valence_band_top_eV": 0.58, "other_spins_edge_above_the_conduction_band_bottom_eV": 0.83, "top_and_bottom_have_opposite_spins": false}, "structure": {"cell": {"a": 7.35, "b": 8.738, "c": 6.606, "beta": 97.34}, "sites": [["Rb", "2a", 0, 0, 0], ["Cr", "2b", 0, 0.6317, 0.5], ["P", "4c", 0.1988, 0.3065, 0.5666], ["O", "2b", 0, 0.2294, 0.5], ["O", "4c", 0.1654, 0.4696, 0.6317], ["O", "4c", 0.1873, 0.7885, 0.6093], ["S", "4c", 0.1709, 0.6741, 0.2115]], "relaxed_in": "r²SCAN", "starting_structure": "a calculated one from the Open Quantum Materials Database"}, "ground_state": {"method": "r²SCAN", "program": "our DFT code", "energy_above_hull_meV_per_atom": 46, "magnetic_order": "ferromagnetic", "kind_of_order_is_decided_in_this_method": false}, "notes_on_the_results": {"notes": ["The highest energy at which Rb 4p holds most of the states is −9.58 eV, and the next band begins 1.00 eV above that.", "The remaining notes are on the crystal's structure and ground state.", "The magnetic order is undecided, since the lowest states are too close to rank with confidence.", "The gap depends on the order: in r²SCAN and on the same k-points, another state, with opposed spins and no net moment, has a gap that is 0.06 eV wider.", "Without a U, the gap in r²SCAN of a compound with moments on an open d shell can be several times too narrow."]}, "run_times": {"this_property": ["Our DFT code, r²SCAN single point with density of states (11 atoms, 100 k-points, 900-point k-mesh for the density of states, spin-polarised): 78 s on 16 vCPUs (Intel Xeon)."]}}